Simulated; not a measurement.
{"film": "amorphous In–Ga–Zn oxide (In:Ga:Zn = 1:3:6)", "defect": "one H in an oxygen vacancy", "series": "Single H atoms in oxygen vacancies in amorphous In–Ga–Zn oxide (In:Ga:Zn = 1:3:6), from site to site", "method": "Plane-wave PAW DFT in our DFT code, at the one k-point (¼, ¼, ¼) and at the film's own fixed lattice. r²SCAN found the structures, with the middle of a smooth cutoff at 330 eV in the searches and then at 540 eV. HSE06, DD-PBE0 and HISS are single points at those structures, at 510 eV. DD-PBE0 has 1/ε∞ = 0.288 of exact exchange, by the film's calculated ε∞, and HISS is a double range-separated hybrid. An even number of electrons was relaxed without spin, and then tested for a lower magnetic state in r²SCAN, but in the hybrids only at saddles with a narrow gap. \"HSE06, relaxed\" is no single point, but has each structure converged again in HSE06. At each charge DFT relaxed starting structures about the site, and for a full shell that stayed there a learned potential proposed more. The lowest form at the site was taken, which needn't be the lowest in the cell. Where hops were searched, it then settled, step by step, into any lower minimum that it reaches with its electrons kept, either over less than 0.2 eV or, if that minimum is no hop away, by a way no higher than its lowest hop. Values are for the settled form unless they say otherwise. Only forms with the H on metal were searched, and a hydroxyl beside trapped electrons may lie lower. Further electrons count as the defect's if a metal within 4.2 Å of the H has a good share of them, so their trap may be a new bond beside it. Some starts at −1 moved metals or an O by 1 to 3 Å to make room for one, and how fast such a form arises is unknown. The learned potential followed up only the first round of those starts, and only where that gave a new or lower form. A formation energy has the Fermi level at the conduction edge, counts O from ½O₂ and H from ½H₂ at rest, and has Kumagai and Oba's correction for a charge's images. A level (q/q′) is the Fermi level at which those charges tie. Levels are counted from the same method's conduction edge in the perfect cell, with its atoms at rest, so a negative one is in the gap and a positive one in the band. That edge is at Γ, from a 2×2×2 mesh. Electrons that spread over more than a quarter of the atoms are the band's, and give no value. Atoms' shares and charges, lengths and harmonic wavenumbers are r²SCAN's. A free energy adds the ideal gas and three modes for each atom that comes or goes, and no other change in the film's vibrations or edges. To see whether the glass itself had relaxed, each full shell's form was undone, with any missing O put back in the best of up to 25 holes. A form one hop away wasn't, and may include such a gain. It's the end of one of the lowest few hops, and others may end lower. In, Ga and Zn count as bonded to O within 2.65, 2.35 and 2.5 Å, and to H within 2.45, 2.2 and 2.25. A bond to O is broken or made if it passes that by 0.15 Å on both sides. Coordinates are in Å from the O, the vacant site, the H or the middle of two H.", "film's_making": "The film is modelled by 8 cubic, periodic and stoichiometric cells of 154 atoms, with no surface and no hydrogen of their own. A learned potential cooled each from a melt, at 10 K/ps from 1,900 to 700 K, at no pressure. r²SCAN relaxed the cells to zero pressure, though a cube keeps a shear stress of about 1 GPa, and aged them: it put a vacancy (neutral, and +2) or a proton at each O, or a hydride beside each metal atom, relaxed, undid that and relaxed again, and kept any form that was over 0.04 eV lower with no O–O or metal–metal bond. A wider search can still find lower ones. A sputtered or ALD film isn't made so, and its structure may differ.", "known_errors": "At 34 sites r²SCAN's search was repeated with twice the effort and another seed. Of their 60 forms, 49 kept their energy within 0.05 eV. Seven came out lower, by up to 0.4 eV (about 30% of r²SCAN's gap), and four higher, by up to 0.75. Forms in five compositions were relaxed again in cells eight times as large, in r²SCAN at the lower cutoff and with no new search. Some bare vacancies then gave their electrons to the band, and fell by 0.4 to 1.5 eV (30% of r²SCAN's gap or more), so the small cell can hold forms that a film wouldn't. They were all three neutral ones whose filled level lay within 0.3 eV of the conduction edge, three of 13 from there to 0.7, and seven of nine at +1 within 0.6, but none of 13 deeper forms. With electrons kept at the defect, 39 levels moved by 0.05 eV (root mean square; 4% of that gap), and 81 formation energies by 0.06, but 20 others, in which more than five atoms move over 0.5 Å, by 0.18 (15%). At the same structures, 16 r²SCAN levels differed in VASP by 0.04 eV, and 40 formation energies by 0.07 (root mean squares; 3 and 5% of the gap). From each method's conduction edge, 29 levels lay on average 0.57 eV higher in r²SCAN than in the RPA with G₀W₀'s edge, and 0.40 higher in HSE06 (19 and 14% of G₀W₀'s gap). DD-PBE0's and HISS's differed from the RPA's by 2 and 5% of it (root mean squares), though their gaps are 17% wider. Those tests were made before starts that rearrange the film were added at −1. With about twice the starts, that form's energy then stayed within 0.05 eV at 11 of 16 sites, fell at two, by up to 0.7 eV (about half of r²SCAN's gap), and rose at three, by up to 0.5. In cells eight times as large, 20 forms with two electrons trapped beside one H were relaxed again too. Five of the nine whose filled level lay over r²SCAN's conduction edge or within 0.3 eV of it gave them to the band, but none of 11 deeper ones. With their electrons kept, their levels moved by 0.05 eV (root mean square; 3% of r²SCAN's gap). ", "lab_check": "We found no measured thermodynamic level or formation energy of this defect in an amorphous film, so those and their trends with composition are unchecked. In crystalline ZnO, r²SCAN makes H on an O site a shallow donor, as is observed. Five of hydrogen's harmonic wavenumbers in crystalline ZnO and In₂O₃ were 5.3% from measured ones in r²SCAN (root mean square, with the stretches' anharmonicity taken out), which just misses our bar of 5%. This defect's two were 8% low and 5% high. HSE06's gap of amorphous InGaZnO₄ is 21% under measured ones, and DD-PBE0's and HISS's are 8 to 9% over.", "cell": {"atoms": "In7 Ga21 Zn42 O84", "side_Å": 12.59, "film's_density_g/cm³": 5.44}, "site": "cell 7, site 91 (Zn4), an O that was chosen at random, apart from its cell's others", "that_O_in_the_perfect_film": {"its_metals_(and_how_many_O_each_has)": "Zn at 1.93 Å (4 O), Zn at 1.98 Å (4 O), Zn at 2.00 Å (4 O), Zn at 2.11 Å (4 O)", "Bader_charge_e": -1.26, "electron's_potential_energy_over_the_mean_at_O_eV": -0.01, "atoms_within_3.5_Å_xyz": "O 0.00 0.00 0.00; Zn 0.58 1.18 -1.42; Zn 1.06 0.62 1.55; Zn -1.97 0.28 0.21; Zn 0.69 -1.63 -1.15; O 2.47 -0.91 -1.31; O 2.34 -0.73 1.87; O -0.73 -1.94 -2.42; O -2.81 -0.75 -1.34; O -0.33 0.83 -3.10; O -0.37 2.94 -1.28; O -2.55 -0.53 1.90; O -2.54 2.14 0.21; O 0.16 1.01 3.25; Ga -1.75 -0.39 -3.00"}, "cell's_gap_eV": {"r²SCAN": 1.67, "HSE06": 2.87, "DD-PBE0": 3.94, "HISS": 3.77, "HSE06, relaxed": 2.91}, "calculated_static_permittivity_in_the_correction": 11.7, "charges": [{"charge": "+1", "starting_structures": "25", "hydrogen_is": "H on metal", "hydrogen": [{"nearest_O_Å": 2.866, "its_metals": "Zn at 1.64 Å (3 O), Zn at 1.69 Å (3 O)", "Bader_charge_e": -0.42}], "from_the_chosen_site_Å": 0.6, "film's_change": {"furthest_move": "Zn by 0.80 Å", "move_over_0.5_Å": "2 Zn", "bonds_made": "1 Zn–O"}, "atoms_within_3.5_Å_xyz": "H 0.00 0.00 0.00; Zn 0.35 0.68 -1.45; Zn 0.91 0.27 1.39; O 1.99 -1.26 1.63; O -0.64 2.42 -1.45; Zn -3.02 -0.12 0.08; O 2.22 -1.44 -1.55; O -0.07 0.52 3.07; Zn 0.66 -2.37 -1.94; O 2.17 1.83 1.39; O -0.50 0.21 -3.11; O 2.03 1.59 -2.07; O -2.86 1.76 0.06", "H's_wavenumbers_cm⁻¹": [1600, 961, 520], "formation_energy_eV": {"r²SCAN": 3.05, "HSE06": 3.19, "DD-PBE0": 3.65, "HISS": 3.72, "HSE06, relaxed": 3.2}, "of_which_the_images'_correction_in_r²SCAN_eV": 0.13, "to_add_for_a_free_energy_eV": {"note": "Those two gases can't be in equilibrium together. In H₂, water sets a far lower potential for O, which wasn't calculated."}}, {"charge": "0", "starting_structures": "11, of which 4 gave electrons to the conduction band and 3 trapped their charge elsewhere in the film", "hydrogen_is": "H on metal", "hydrogen": [{"nearest_O_Å": 2.496, "its_metals": "Zn at 1.65 Å (3 O), Zn at 1.80 Å (4 O)", "Bader_charge_e": -0.46}], "trapped_electrons": {"of_the_highest_filled_level": "In with 4 O has 30% (and gains 0.53 e), Zn with 3 O has 10% (and gains 0.16 e)", "closest_of_those_metals": "In–Zn at 3.11 Å, against 3.44 in the perfect film"}, "from_the_chosen_site_Å": 0.58, "film's_change": {"furthest_move": "O by 2.03 Å", "move_over_0.5_Å": "5 O, 2 Zn and 1 Ga", "bonds_broken": "1 In–O and 3 Zn–O", "bonds_made": "2 Ga–O and 5 Zn–O"}, "trapped_electrons'_Kohn–Sham_level_eV": {"r²SCAN": -0.89, "HSE06": -1.64, "DD-PBE0": -2.62, "HISS": -2.26, "HSE06, relaxed": -1.54}, "formation_energy_eV": {"r²SCAN": 5.06, "HSE06": 5.15, "DD-PBE0": 5.25, "HISS": 5.71, "HSE06, relaxed": 5.14}}, {"charge": "−1", "starting_structures": "111, of which 50 gave electrons to the conduction band, 7 went to another place or bonding and 7 trapped their charge elsewhere in the film", "hydrogen_is": "H on metal", "hydrogen": [{"nearest_O_Å": 2.505, "its_metals": "Zn at 1.63 Å (3 O), Zn at 1.78 Å (4 O)", "Bader_charge_e": -0.45}], "trapped_electrons": {"of_the_highest_filled_level": "In with 4 O has 24% (and gains 0.83 e), Zn with 3 O has 14% (and gains 0.30 e)", "closest_of_those_metals": "In–Zn at 2.69 Å, against 3.44 in the perfect film"}, "from_the_chosen_site_Å": 0.55, "film's_change": {"furthest_move": "O by 2.13 Å", "move_over_0.5_Å": "5 O, 3 Zn and 1 Ga", "bonds_broken": "1 In–O and 3 Zn–O", "bonds_made": "2 Ga–O and 5 Zn–O"}, "atoms_within_3.5_Å_xyz": "H 0.00 0.00 0.00; Zn -1.61 0.17 0.17; Zn 1.02 0.85 -1.19; O 2.50 0.13 -0.04; Zn 2.02 0.35 1.82; O -2.35 -0.95 -1.38; O -2.09 2.05 0.11; O -2.20 -0.60 1.89; O 0.20 2.69 -1.27; O 0.20 0.58 -2.97; O -0.24 -2.14 -2.50; Ga -1.26 -0.59 -3.01; O 0.70 0.88 3.19; Zn 1.62 -2.08 -2.17", "H's_wavenumbers_cm⁻¹": [1641, 866, 473], "trapped_electrons'_Kohn–Sham_level_eV": {"r²SCAN": -0.6, "HSE06": -1.34, "DD-PBE0": -2.29, "HISS": -1.86, "HSE06, relaxed": -1.34}, "formation_energy_eV": {"r²SCAN": 4.66, "HSE06": 4.4, "DD-PBE0": 4.05, "HISS": 4.64, "HSE06, relaxed": 4.38}, "of_which_the_images'_correction_in_r²SCAN_eV": 0.09, "to_add_for_a_free_energy_eV": {"note": "Those two gases can't be in equilibrium together. In H₂, water sets a far lower potential for O, which wasn't calculated."}}], "level_(+1/−1)_from_the_conduction_edge_eV": {"r²SCAN": 0.81, "HSE06": 0.61, "DD-PBE0": 0.2, "HISS": 0.46, "HSE06, relaxed": 0.59}, "stable_charge_at_the_conduction_edge,_before_any_hop": {"r²SCAN": "+1", "HSE06": "+1", "DD-PBE0": "+1", "HISS": "+1", "HSE06, relaxed": "+1"}, "those_methods_agree_on_it": true, "formation_energy_of_this_site's_vacancy_with_no_H,_before_any_settling_elsewhere,_by_charge_eV": {"+2": {"r²SCAN": 4.34, "HSE06": 4.76, "DD-PBE0": 5.71, "HISS": 5.81, "HSE06, relaxed": 4.79}, "0": {"r²SCAN": 3.73, "HSE06": 3.6, "DD-PBE0": 3.68, "HISS": 4.02, "HSE06, relaxed": 3.6}}, "energy_of_filling_it_from_H₂,_for_each_H,_with_electrons_at_the_conduction_edge_eV": {"from charge 0 to +1": {"r²SCAN": -0.68, "HSE06": -0.41, "DD-PBE0": -0.03, "HISS": -0.29, "HSE06, relaxed": -0.39}, "from charge +2 to +1": {"r²SCAN": -1.29, "HSE06": -1.57, "DD-PBE0": -2.06, "HISS": -2.08, "HSE06, relaxed": -1.59}}, "notes": ["At charge −1, a start whose charge was trapped further off, and so doesn't count as this defect's, lay 0.2 eV lower in the search.", "At charge −1, a start in which the vacancy or its H went to another place or bonding lay 0.3 eV lower in the search."], "note_on_the_runs": "A run of rough relaxations has up to four, with the time of all and the steps of the longest.", "run_times": ["rough r²SCAN relaxations of a search, in our DFT code, 13 runs (154 atoms): 41 to 362 s each on 8 vCPUs (AMD EPYC).", "relaxations with a learned potential, and not DFT, 2 runs (154 atoms): 4 to 5 s each on one shared H100.", "rough r²SCAN relaxations of a search, in our DFT code, 62 runs (154 atoms): 133 to 2,086 s each on 4 vCPUs (AMD EPYC, AMD EPYC 9755, Intel Xeon).", "r²SCAN relaxation and single point, in our DFT code, 4 runs (154 atoms): 126 to 761 s each on 8 vCPUs (AMD EPYC, AMD EPYC 9755, Intel Xeon).", "single points in HSE06, DD-PBE0, HISS, with the search for lower states, in our DFT code, 3 runs (154 atoms): 38 to 142 s each on one H100.", "HSE06 relaxation and single point, in our DFT code, 3 runs (154 atoms): 24 to 60 s each on one H100.", "single points in HSE06, DD-PBE0, HISS, with the search for lower states, in our DFT code, 2 runs (154 atoms): 39 to 49 s each on one H200.", "HSE06 relaxation and single point, in our DFT code, 2 runs (154 atoms): 20 to 24 s each on one H200.", "r²SCAN force constants by finite differences, in our DFT code, 3 runs (154 atoms): 215 to 287 s each on 8 vCPUs (AMD EPYC, AMD EPYC 9755).", "the molecule O₂ in each method, in our DFT code (2 atoms): 270 s on 8 vCPUs (AMD EPYC).", "the molecule H₂ in each method, in our DFT code (2 atoms): 46 s on one H200.", "r²SCAN relaxation and single point, in our DFT code (154 atoms): 21 s on one H200.", "single points in r²SCAN, HSE06, DD-PBE0, HISS, with the search for lower states, in our DFT code (154 atoms): 91 s on one H200.", "single points in HSE06, with the search for lower states, in our DFT code (154 atoms): 38 s on one H200."]}